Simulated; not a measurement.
{"formula": "Be3Fe4Si3O12Se", "space_group": "P2", "property": "a calculation that gave no result", "of": {"calculation": "magnetocrystalline anisotropy", "settings": {"functional": "r2SCAN", "self-consistent": false}}, "method": {"name": "magnetocrystalline anisotropy, for the crystal as relaxed in r²SCAN+U (U = 2.5 eV on Fe)", "program": "dft"}, "notes": ["The remaining notes are on the crystal's structure and ground state.", "In our tests on oxides, the gap in r²SCAN with a U missed measured ones by 0.5 eV on average, and was about as often too wide as too narrow.", "r²SCAN+U can choose the wrong magnetic order, or give one to a crystal that really has none.", "With a U, an order of the d orbitals can distort a crystal far more than it really does."], "structure": {"cell": {"a": 8.254, "b": 8.272, "c": 8.267, "beta": 90.92}, "sites": [["Be", "1a", 0, 0, 0], ["Be", "1a", 0, 0.4995, 0], ["Be", "2e", 0.2501, 0.2511, 0.5014], ["Be", "2e", 0.4969, 0.7502, 0.7497], ["Fe", "2e", 0.1727, 0.93, 0.327], ["Fe", "2e", 0.1746, 0.5782, 0.6779], ["Fe", "2e", 0.3262, 0.0783, 0.8217], ["Fe", "2e", 0.3264, 0.4297, 0.1727], ["Si", "1d", 0.5, 0.4986, 0.5], ["Si", "1d", 0.5, 0.9987, 0.5], ["Si", "2e", 0.0035, 0.2506, 0.75], ["Si", "2e", 0.25, 0.7514, 0.9983], ["O", "2e", 0.0838, 0.3904, 0.1436], ["O", "2e", 0.0847, 0.1073, 0.8598], ["O", "2e", 0.1349, 0.1665, 0.3648], ["O", "2e", 0.1389, 0.6096, 0.9165], ["O", "2e", 0.1434, 0.891, 0.0855], ["O", "2e", 0.1472, 0.3348, 0.6462], ["O", "2e", 0.3526, 0.8352, 0.8541], ["O", "2e", 0.3575, 0.3902, 0.4145], ["O", "2e", 0.3606, 0.1089, 0.5832], ["O", "2e", 0.3651, 0.6663, 0.1355], ["O", "2e", 0.4157, 0.6063, 0.6404], ["O", "2e", 0.4157, 0.8899, 0.3574], ["Se", "1b", 0, 0.7529, 0.5], ["Se", "1c", 0.5, 0.2532, 0]], "relaxed_in": "r²SCAN+U (U = 2.5 eV on Fe)", "starting_structure": "a measured one from the Crystallography Open Database"}, "ground_state": {"method": "r²SCAN+U", "program": "dft", "energy_above_hull_meV_per_atom": 0, "magnetic_order": "antiferromagnetic"}, "notes_on_the_results": {"notes": ["The anisotropy is not settled, since the spins' response to spin–orbit coupling comes out unstable. An unstable response may be the method's fault, or the calculated collinear order may be no minimum.", "The remaining notes are on the crystal's structure and ground state.", "The crystal's structure is within 0.1 Å of space group Ccc2.", "The crystal's relaxation began in space group P-43n with 46 atoms in the primitive cell, and didn't keep that symmetry."]}, "run_times": {"this_calculation": ["r²SCAN single point with force-theorem magnetic anisotropy, stopped by an error, 3 runs (46 atoms, 3×3×3 k-mesh, spin-polarised): 4.8 to 11 min each on 16 vCPUs (AMD EPYC), summing to 22 min."]}}